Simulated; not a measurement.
{"material": "amorphous Si₄₃H₂₇N₁₉C₁₁ at 2.279 g/cm³", "family": "covalent amorphous films", "design": {"base": "Si", "second": "H", "second_percent": 27, "third": "N", "third_percent": 19, "fourth": "C", "fourth_percent": 11, "packing": 93}, "nominal_atomic_percent": {"C": 11.0, "H": 27.0, "N": 19.0, "Si": 43.0}, "method": "One cell of this glass, which learned potentials quenched from the melt and DFT then relaxed. One cell's values scatter about the glass's. Springs hindered gas molecules from forming while it was hot, and where there is Si they also hinder any O from bonding to C or H. The density is an input. So fast a quench leaves far more dangling bonds than a real film has, and the composition may really crystallise or unmix. VASP then calculated the cells in r²SCAN+rVV10 at one k-point, without spin. A cell counts as relaxed if no force is over 0.15 eV/Å. A learned potential proposes how the ions follow a strain or a field, and directions in which it slides are pinned. That can leave one cell's modulus a fifth too high. The moduli are Voigt's averages, an upper bound. Neighbours are counted within 0.4 Å of the sum of their covalent radii but not across four-membered rings, and their means are over the atoms other than hydrogen. The mean bond length averages each kind of bond's median, and leaves out bonds to hydrogen. The formation energy is from the elements' crystals and molecules, whose runs had their own cutoff and k-meshes, with no correction. The electrons' responses are plain r²SCAN's. The spectrum is of independent electrons on a finer mesh, with the empty bands raised by HSE06's shift. The index is at 633 nm, from ε∞ in a finite field, with that spectrum's dispersion. A defect's absorption can pull a cell's index below √ε∞.", "check_against_measurements": {"summary": "Against measurements on deposited films, at their measured densities, this method's mean error, and its root-mean-square error in a change, were: Young's modulus 15% high and 31% (9 cases, and 4 with no value); index 31% high and 76% (10 cases, and 7 with no value); dielectric constant κ 4% low and 23% (13 cases, and 1 with no value). Over amorphous materials of all sorts, they were 1% high and 2% for 50 bond lengths, and 1% high and 13% for 53 coordination numbers. The index did no better than predicting no change. No formation energy or thermal conductivity was compared.", "properties": {"Young's modulus": {"bar": "missed, with an error in a change of 31%, against a bar of 22% and 143% for predicting no change", "least_change_taken_as_resolved": "37%"}, "dielectric constant κ": {"bar": "missed, with an error in a change of 23%, against a bar of 15% and 40% for predicting no change", "least_change_taken_as_resolved": "27%"}, "mean bond length": {"bar": "missed, with an error in a change of 2.7% among films, against a bar of 2% and 22% for predicting no change", "least_change_taken_as_resolved": "4%"}, "mean coordination number": {"bar": "missed, with an error in a change of 13% (15% among films), against a bar of 10% and 69% for predicting no change", "least_change_taken_as_resolved": "17%"}}, "failed": {"refractive index": "an error in a change of 76%, against a bar of 3.5% and 18% for predicting no change"}}, "atoms_in_the_cell": {"C": 14, "H": 34, "N": 24, "Si": 54}, "density_g_per_cm3": 2.279, "youngs_modulus_gpa": 113.427, "mean_coordination": 3.717, "mean_bond_length_angstrom": 1.972, "formation_energy_ev_per_atom": -0.243, "pressure_gpa": -0.235, "bulk_modulus_gpa": 70.428, "shear_modulus_gpa": 46.05, "failures": [], "structure_from_the_learned_potential": {"cubic_cell_side_angstrom": 11.441, "positions_angstrom": {"C": [[3.813, 3.879, 8.906], [4.154, 2.091, 3.265], [2.791, 2.186, 3.798], [10.264, 4.12, 11.037], [7.726, 2.95, 8.749], [10.948, 8.964, 2.627], [5.12, 1.14, 9.22], [4.002, 9.975, 10.833], [6.056, 11.401, 1.4], [6.301, 4.01, 3.086], [10.123, 5.54, 10.489], [1.746, 2.636, 2.885], [7.604, 6.01, 1.428], [5.22, 8.295, 1.411]], "H": [[0.731, 2.35, 3.192], [10.183, 3.386, 10.234], [8.773, 2.858, 9.033], [5.468, 6.099, 9.106], [10.32, 9.017, 1.732], [9.093, 5.771, 10.253], [1.134, 7.997, 9.308], [9.753, 8.258, 10.162], [7.279, 3.717, 9.384], [11.171, 7.029, 8.468], [5.634, 2.861, 7.227], [2.847, 6.601, 8.352], [0.757, 5.239, 2.176], [3.744, 4.689, 8.172], [10.458, 6.274, 11.232], [8.49, 6.61, 1.215], [6.244, 6.654, 3.717], [6.439, 5.02, 7.602], [4.617, 4.183, 9.587], [7.77, 6.314, 9.386], [11.097, 1.664, 4.315], [11.399, 7.965, 2.634], [7.4, 0.436, 7.819], [9.693, 4.043, 2.204], [11.258, 3.991, 0.013], [10.019, 11.376, 0.419], [4.865, 1.791, 4.051], [4.409, 11.115, 3.953], [5.777, 8.423, 2.347], [1.527, 6.003, 10.435], [1.379, 10.687, 3.754], [4.897, 1.611, 10.185], [4.142, 7.419, 9.822], [7.706, 3.308, 7.724]], "N": [[2.849, 7.023, 0.565], [5.741, 2.421, 0.648], [1.518, 3.601, 6.293], [1.381, 5.393, 9.631], [5.062, 5.242, 0.679], [7.675, 0.625, 10.42], [3.166, 1.056, 0.844], [10.484, 0.888, 9.573], [3.973, 4.155, 5.162], [1.788, 8.68, 9.673], [5.743, 9.832, 8.554], [3.3, 4.909, 2.611], [3.419, 1.744, 6.781], [2.292, 9.723, 1.492], [0.498, 1.813, 0.462], [1.136, 2.664, 9.194], [3.153, 10.706, 8.191], [7.638, 4.685, 0.71], [0.478, 10.596, 7.831], [11.045, 1.715, 7.01], [10.885, 4.557, 7.718], [8.474, 2.079, 1.064], [2.522, 3.866, 0.164], [1.521, 11.326, 10.397]], "Si": [[7.076, 0.612, 4.936], [6.482, 6.88, 9.834], [0.573, 1.347, 10.223], [11.233, 5.655, 9.016], [3.217, 0.021, 6.633], [9.272, 11.407, 10.37], [1.132, 10.561, 6.126], [2.687, 10.932, 0.226], [3.483, 7.683, 4.19], [7.065, 1.281, 0.458], [5.05, 10.929, 5.29], [6.006, 6.722, 0.641], [9.041, 3.713, 0.902], [3.153, 8.181, 10.59], [11.029, 0.81, 5.513], [5.375, 8.473, 7.559], [1.686, 10.289, 9.014], [9.083, 10.921, 5.699], [6.753, 9.18, 9.849], [7.595, 2.808, 4.067], [9.006, 1.375, 2.59], [6.578, 5.611, 6.254], [11.083, 0.679, 1.535], [6.97, 1.27, 8.959], [4.501, 3.958, 3.515], [5.595, 9.826, 0.391], [0.886, 10.228, 2.427], [3.311, 7.3, 7.15], [1.67, 4.582, 3.161], [10.736, 7.72, 5.954], [9.829, 8.984, 4.178], [3.335, 8.22, 1.826], [9.011, 9.315, 9.427], [5.621, 8.761, 4.888], [2.214, 3.902, 9.849], [0.441, 3.1, 7.58], [7.202, 7.805, 6.449], [1.163, 5.082, 5.383], [7.361, 11.079, 2.797], [10.59, 0.305, 7.94], [4.268, 5.85, 5.561], [7.253, 5.661, 3.261], [4.465, 2.391, 8.002], [1.66, 8.24, 5.728], [2.031, 2.398, 1.044], [7.619, 8.861, 3.474], [6.138, 3.987, 1.2], [2.88, 2.851, 5.599], [3.375, 5.286, 0.92], [4.503, 10.815, 9.214], [10.461, 5.364, 6.152], [8.415, 4.734, 5.099], [4.707, 1.326, 1.592], [9.13, 9.007, 7.111]]}}, "structure_relaxed_by_dft": {"cubic_cell_side_angstrom": 11.441, "positions_angstrom": {"C": [[3.812, 3.904, 8.888], [4.198, 2.025, 3.289], [2.861, 2.169, 3.812], [10.257, 4.136, 11.005], [7.737, 2.972, 8.676], [11.023, 9.02, 2.638], [5.107, 1.156, 9.24], [4.007, 9.978, 10.844], [6.09, 11.385, 1.368], [6.3, 3.971, 3.081], [10.12, 5.574, 10.491], [1.814, 2.627, 2.919], [7.605, 5.991, 1.398], [5.213, 8.283, 1.386]], "H": [[0.808, 2.323, 3.247], [10.15, 3.421, 10.185], [8.797, 2.837, 8.906], [5.418, 6.309, 9.019], [10.452, 9.067, 1.697], [9.084, 5.828, 10.281], [1.119, 8.012, 9.33], [9.817, 8.368, 9.982], [7.349, 3.745, 9.351], [11.209, 7.055, 8.429], [5.628, 2.841, 7.208], [2.85, 6.679, 8.403], [0.788, 5.15, 2.155], [3.706, 4.692, 8.128], [10.482, 6.296, 11.24], [8.513, 6.569, 1.218], [6.005, 6.53, 3.627], [6.325, 5.005, 7.619], [4.635, 4.246, 9.534], [7.746, 6.209, 9.292], [11.211, 1.67, 4.452], [0.025, 8.013, 2.679], [7.289, 0.451, 7.754], [9.707, 4.023, 2.203], [11.255, 3.987, 11.411], [10.136, 11.353, 0.56], [4.915, 1.738, 4.071], [4.301, 11.0, 3.965], [5.756, 8.364, 2.338], [1.499, 6.012, 10.478], [1.464, 10.725, 3.835], [4.891, 1.637, 10.202], [4.12, 7.407, 9.848], [7.674, 3.343, 7.654]], "N": [[2.831, 7.033, 0.595], [5.756, 2.415, 0.64], [1.48, 3.516, 6.306], [1.375, 5.413, 9.66], [5.066, 5.251, 0.682], [7.677, 0.692, 10.369], [3.204, 1.067, 0.857], [10.523, 0.979, 9.735], [3.934, 4.107, 5.175], [1.761, 8.695, 9.721], [5.711, 9.82, 8.562], [3.317, 4.886, 2.627], [3.434, 1.698, 6.803], [2.357, 9.752, 1.556], [0.548, 1.853, 0.543], [1.156, 2.675, 9.228], [3.127, 10.712, 8.229], [7.638, 4.653, 0.702], [0.437, 10.617, 7.911], [10.936, 1.686, 7.121], [10.89, 4.568, 7.723], [8.492, 2.059, 1.054], [2.556, 3.883, 0.174], [1.541, 11.346, 10.457]], "Si": [[7.032, 0.557, 4.849], [6.536, 6.899, 9.79], [0.613, 1.384, 10.31], [11.233, 5.683, 9.012], [3.195, 11.423, 6.655], [9.271, 11.435, 10.38], [1.08, 10.569, 6.208], [2.717, 10.937, 0.264], [3.512, 7.67, 4.224], [7.077, 1.28, 0.426], [5.019, 10.83, 5.278], [6.029, 6.725, 0.601], [9.056, 3.702, 0.89], [3.145, 8.19, 10.605], [10.973, 0.802, 5.618], [5.271, 8.58, 7.457], [1.66, 10.307, 9.07], [9.08, 10.897, 5.52], [6.815, 9.188, 9.812], [7.597, 2.775, 4.053], [9.002, 1.337, 2.578], [6.454, 5.592, 6.267], [11.14, 0.684, 1.576], [6.951, 1.302, 8.916], [4.518, 3.956, 3.536], [5.619, 9.812, 0.371], [0.965, 10.279, 2.5], [3.221, 7.326, 7.137], [1.685, 4.571, 3.204], [10.658, 7.677, 5.862], [9.794, 9.037, 4.112], [3.348, 8.223, 1.85], [9.056, 9.447, 9.286], [5.721, 8.696, 4.761], [2.224, 3.928, 9.861], [0.405, 3.069, 7.62], [7.11, 7.772, 6.458], [1.205, 5.082, 5.436], [7.385, 10.975, 2.747], [10.502, 0.297, 8.138], [4.135, 5.823, 5.604], [7.198, 5.717, 3.248], [4.463, 2.391, 8.014], [1.576, 8.252, 5.733], [2.09, 2.425, 1.071], [7.674, 8.68, 3.231], [6.136, 3.981, 1.195], [2.86, 2.791, 5.642], [3.385, 5.308, 0.936], [4.492, 10.83, 9.24], [10.438, 5.32, 6.119], [8.331, 4.741, 5.111], [4.754, 1.304, 1.586], [9.076, 9.009, 6.983]]}}, "run_times": ["melt and quenches on learned NEPs in LAMMPS, and an anneal on PET-MAD-S 1.6, 6 runs (121 to 126 atoms): 3,084 to 5,744 s each on 4 vCPUs (AMD EPYC, Intel Xeon).", "r²SCAN+rVV10 relaxation in VASP, 6 runs (121 to 126 atoms): 533 to 1,342 s each on 16 vCPUs (AMD EPYC).", "r²SCAN response to a field in VASP, 4 runs (121 to 126 atoms): 1,232 to 2,595 s each on 16 vCPUs (AMD EPYC).", "r²SCAN+rVV10 force constants in VASP, 4 runs (121 to 126 atoms): 669 to 836 s each on 16 vCPUs (AMD EPYC).", "r²SCAN+rVV10 elastic constants in VASP, 6 runs (121 to 126 atoms): 777 to 1,576 s each on 16 vCPUs (AMD EPYC, Intel Xeon).", "HSE06 levels in VASP, 4 runs (121 to 126 atoms): 119 to 149 s each on 16 vCPUs (AMD EPYC, Intel Xeon).", "r²SCAN optical spectrum in VASP, 4 runs (121 to 126 atoms): 417 to 597 s each on 16 vCPUs (AMD EPYC, Intel Xeon)."]}